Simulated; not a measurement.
{"formula": "Y2Ag2Au", "space_group": "I4/mmm", "property": "relaxed structure and formation energy", "method": {"name": "r²SCAN", "program": "our DFT code", "known_error": "On alloys and other crystals with few anions or none in our tests, it missed measured formation enthalpies by 0.05 eV per atom and volumes by 1.5% on average. Its competing phases and elements may have used any of our builds. Put on one zero, their energies agreed within 0.13 meV per atom in nine of ten, but about one magnetic run in fifty ended in another state."}, "notes": ["A learned potential took the relaxation's first steps, and DFT finished it. No distortion of lower symmetry was looked for, except any that an order of spins or orbitals brings, so the crystal may be unstable against one.", "The values with spin–orbit coupling rest on a further run, with no atom moved. All the others leave it out. In our tests on six compounds, our DFT code and VASP differed by 0.01 eV per atom on average in the coupling's effect on the formation energy.", "The hull is built from a list of measured and predicted phases of these elements, in the same method. Most of those were relaxed by a learned potential and then loosely by DFT, which in a few left the potential's cell as it was.", "In our tests the cohesive energies of 22 transition metals missed by 0.4 eV per atom on average, and a compound carries its elements' errors in proportion.", "The states at the Fermi level are averaged over about 0.1 eV.", "The formation energy is relative to hcp Y (ferromagnetic in r²SCAN, unlike the real metal; the moments lower that metal by about 40 meV per Y atom), fcc Ag and fcc Au.", "Our list of phases has no other structure of this formula, so none was compared."], "structure": {"cell": {"a": 3.642, "c": 16.557}, "sites": [["Y", "4e", 0, 0, 0.3951], ["Ag", "4e", 0, 0, 0.2092], ["Au", "2a", 0, 0, 0]], "relaxed_in": "r²SCAN", "before_relaxation": {"source": "a calculated one from the Alexandria database", "space_group": "I4/mmm", "cell": {"a": 3.664, "c": 16.724}, "sites": [["Y", "4e", 0, 0, 0.3949], ["Ag", "4e", 0, 0, 0.2083], ["Au", "2a", 0, 0, 0]]}}, "values": {"formation_energy_eV_per_atom": -0.536, "energy_above_hull_meV_per_atom": 35, "cohesive_energy_eV_per_atom": 4.02, "band_gap_eV": 0.0, "states_at_fermi_level_per_eV_per_atom": 0.54, "unenhanced_sommerfeld_coefficient_mJ_per_K2_per_mol_of_atoms": 1.27, "density_g_per_cm3": 8.93, "volume_Å3_per_atom": 21.96, "magnetic_order": "none", "formation_energy_with_spin_orbit_eV_per_atom": -0.548, "band_gap_with_spin_orbit_eV": 0.0, "states_at_fermi_level_with_spin_orbit_per_eV_per_atom": 0.53, "dimensions_of_bonding": 3, "is_polar": false, "nearest_neighbours_Å": {"Ag–Ag": 2.91, "Y–Ag": 3.08, "Y–Au": 3.11}, "neighbours": {"Y": "5 Ag (1 at 3.08 and 4 at 3.10 Å), 4 Au at 3.11 Å and 5 Y (1 at 3.47 and 4 at 3.64 Å)", "Ag": "4 Ag at 2.91 Å, 5 Y (1 at 3.08 and 4 at 3.10 Å) and 1 Au at 3.46 Å", "Au": "8 Y at 3.11 Å and 2 Ag at 3.46 Å"}, "shortest_distances_of_other_pairs_Å": {"Au–Au": 3.64}, "lowest_mixture_of_other_formulas": [{"formula": "YAg2", "space_group": "I4/mmm", "share_of_atoms": 0.6, "formation_energy_eV_per_atom": -0.315, "structure_is_from": "the Materials Project"}, {"formula": "YAu", "space_group": "Cmcm", "share_of_atoms": 0.4, "formation_energy_eV_per_atom": -0.957, "structure_is_from": "the Materials Project"}], "energy_above_that_mixture_meV_per_atom": 35}, "notes_on_the_results": {"notes": ["No lower state came from starting with parallel or opposed spins."]}, "run_times": {"relaxation_and_ground_state": ["The learned potential PET-MAD, first guess at the structure, which DFT may not use (5 atoms): 12 s on 4 vCPUs (AMD EPYC).", "Our DFT code, r²SCAN single point, 12 runs: from 6 s (5 atoms, 392 k-points, light settings) to 25 s (10 atoms, 200 k-points, spin-polarised, light settings) on 4 vCPUs (AMD EPYC), summing to 2.8 min.", "Our DFT code, r²SCAN relaxation, 2 runs (5 atoms): 14 s (400 k-points, 5 steps) and 18 s (800 k-points, 4 steps) on 4 vCPUs (AMD EPYC).", "Our DFT code, r²SCAN single point with band energies (5 atoms, 512 k-points, bands at 184 k-points): 17 s on 4 vCPUs (AMD EPYC).", "Our DFT code, r²SCAN single point with density of states (5 atoms, 243 k-points, 1,944-point k-mesh for the density of states): 14 s on 4 vCPUs (AMD EPYC).", "Our DFT code, r²SCAN+SOC single point with density of states (5 atoms, 243 k-points, 1,944-point k-mesh for the density of states): 13 s on 16 vCPUs (AMD EPYC).", "Together these used 19 vCPU-minutes."]}}